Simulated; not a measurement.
{"material": "Os on Ga₂AsSb(001)", "family": "semiconductors under one contact", "design": {"semiconductor": "Ga2AsSb", "face": "(001)", "contact": "Os"}, "name": "Os on Ga₂AsSb(001)", "semiconductor": "Ga2AsSb", "semiconductor_face": "(001)", "contact": "Os", "contact_structure": "hcp", "contact_space_group": "P6_3/mmc", "spin": "none, so any magnetic order is left out", "terminating_element": null, "segregated_element": null, "method": "Periodic cells of alternating semiconductor and contact, each with two interfaces and its own orientation of the contact, which takes the strain. The learned potential PET-MAD chose each cell's endings and arrangement. Our DFT code then relaxed all but the semiconductor's middle in r²SCAN (PAW, 480 eV). A barrier joins r²SCAN's Fermi level to the bulk's HSE06 band edges through the electrostatic potential in that middle, with spin–orbit coupling in the valence edge. It and the interface energy are means of the cell's two interfaces. The interface energy is against the bulk semiconductor and the strained contact, whose strain energy is the learned potential's, at the chemical potentials given, which are in the middle of any range that is left free, and against the pure element for any added atoms. That with no reservoir has each cell at the potentials that favour it least, of those that the two crystals allow with the difference between the two mixed elements held as given. A relaxation has settled once its forces are under 0.12 eV/Å and the next step promises under 0.03 eV, or once they are under 0.35 eV/Å and two steps have gained under 0.03 eV.", "check_against_measurements": {"summary": "The calculated electron barriers were compared with 84 published values, for cleanly laid metals and a few silicides on 16 semiconductors, and their difference between two semiconductors under one contact was 0.42 eV off (root mean square), or 0.38 eV without two partly finished cases. Diamond, SiC, GaN and ZnO were then set aside, as their barriers had been 0.6 to 1.2 eV off in separate checks of changing the contact, and on the other eleven it was 0.30 eV off, against 0.58 eV for predicting none, with barriers that were 0.16 eV too low on average, and nearly 0.4 eV on ZnS, ZnTe and CdTe. The difference between two contacts on one III–V crystal was worse than predicting none, and so was that between two nitrides or other such compounds on Si or Ge. On Ge, counting a later comparison, six of the seven contacts that were calculated under 0.35 eV measure 0.49 to 0.60. The ordered alloys, InAs, GaSb, AlSb, AlP, BP, BAs, BeTe, CdSe, the polar faces of CdS, compound contacts on any of these but Si and Ge, hole barriers, interface energies and the effect of changing the face are unchecked.", "properties": {"electron barrier": {"bar": "missed, with an error in a change of 0.42 eV, against a bar of 0.40 and 1.50 for predicting no change, once two partly finished cases are counted", "least_change_taken_as_resolved": "0.45 eV"}}, "failed": {"a barrier's change between two contacts on one III–V crystal": "an error in a change of 0.22 eV, against a bar of 0.40 and 0.17 for predicting no change", "a barrier's change between two nitrides or other such compounds on Si or Ge": "an error in a change of 0.36 eV, against a bar of 0.40 and 0.26 for predicting no change"}}, "notes": ["with one cell, the barrier is that of the arrangement found, and another search could give a different one", "arsenic's chemical potential is against its layers as r²SCAN relaxed them, which lie much further apart than in grey arsenic", "every interface is clean and at 0 K; the search lets the outer 3 to 4 Å of each crystal mix, which for a reactive metal can take up most or all of the contact, as that may be only 11 Å thick", "the search is short and can miss the lowest arrangement, and the barriers have no image lowering or band bending", "the k-mesh is shifted to leave out the zone's centre, so states at a band's very edge aren't sampled; a negative barrier means that the Fermi level lies in the band, and its size is rough", "VASP supplied the band edges' small steps from the k-mesh to the true extrema, and the spin–orbit shift", "the two mixed elements' chemical potentials differ as the energies of formation of GaAs and GaSb do, or as nearly as the contact allows", "Ga₂AsSb is an ordered crystal, which stands for the alloy with equal parts", "a parent compound's calculated gap is 0.2 to 0.4 eV too narrow, so this crystal's is probably narrower than the real alloy's"], "caution": "Some of these results are doubtful; see the notes after them.", "electron_barrier_eV": 0.04, "hole_barrier_eV": 0.37, "hse06_band_gap_eV": 0.41, "interface_energy_J_per_m2": 1.68, "interface_energy_with_no_reservoir_J_per_m2": 1.83, "values_are": "means over the cells", "cells_without_a_result": 0, "barrier_standard_error_eV": 0.14, "barrier_standard_error_is": "from the 0.14 eV by which such a contact's cells usually scatter", "chemical_potentials_against_the_elements_eV": {"Ga": -0.2, "As": -0.63, "Sb": -0.2, "Os": 0.0}, "cells": [{"contact_face": "(10-10)", "contact_strains_percent": [1.7, -3.3], "area_angstrom2": 69.7, "formula": "As16Ga39Os61Sb16", "electron_barrier_eV": 0.04, "hole_barrier_eV": 0.37, "interface_energy_J_per_m2": 1.68, "k_mesh": [4, 4, 1], "largest_force_eV_per_angstrom": 0.061, "relaxation_settled": true, "thickest_mixed_layer_angstrom": 0.1, "contact_atoms": 61, "contact_atoms_over_3.6_angstrom_from_the_semiconductors": 32, "structure_from_the_learned_potential": {"lattice_angstrom": [[8.351, 0.0, 0.0], [0.0, 8.351, 0.0], [-0.002, -2.771, 36.997]], "species": ["Os", "Os", "Os", "Os", "Os", "Os", "Os", "Os", "Os", "Os", "Os", "Os", "Os", "Os", "Os", "Os", "Os", "Os", "Ga", "Ga", "Ga", "Ga", "Ga", "Os", "Sb", "Sb", "Sb", "Sb", "Ga", "Ga", "Ga", "Ga", "As", "As", "As", "As", "Ga", "Ga", "Ga", "Ga", "Sb", "Sb", "Sb", "Sb", "Ga", "Ga", "Ga", "Ga", "As", "As", "As", "As", "Ga", "Ga", "Ga", "Ga", "Sb", "Sb", "Sb", "Sb", "Ga", "Ga", "Ga", "Ga", "As", "As", "As", "As", "Ga", "Ga", "Ga", "Ga", "Sb", "Sb", "Sb", "Sb", "Ga", "Ga", "Ga", "Ga", "As", "As", "As", "As", "Ga", "Ga", "Ga", "Ga", "Ga", "Ga", "Os", "Os", "Os", "Os", "Os", "Os", "Os", "Os", "Os", "Os", "Os", "Os", "Os", "Os", "Os", "Os", "Os", "Os", "Os", "Os", "Os", "Os", "Os", "Os", "Os", "Os", "Os", "Os", "Os", "Os", "Os", "Os", "Os", "Os", "Os", "Os", "Os", "Os", "Os", "Os", "Os", "Os"], "cartesian_positions_angstrom": [[8.352, 6.255, -15.396], [4.17, 6.254, -15.396], [4.164, 3.463, -15.342], [4.163, 0.69, -15.349], [0.006, 3.463, -15.342], [0.007, 0.691, -15.349], [6.261, 7.641, -14.687], [6.261, 4.866, -14.686], [6.26, 2.074, -14.63], [2.084, 4.884, -14.614], [2.085, 7.62, -14.612], [2.086, 2.075, -14.596], [8.296, 4.877, -13.058], [4.227, 4.873, -13.059], [4.23, 7.635, -13.057], [8.294, 7.633, -13.058], [0.025, 2.079, -12.839], [4.146, 2.079, -12.837], [6.262, 0.703, -12.341], [6.262, 3.457, -12.342], [2.085, 0.55, -12.311], [2.084, 3.609, -12.308], [6.261, 6.253, -12.25], [2.089, 6.255, -12.193], [0.167, 6.265, -10.408], [4.013, 6.273, -10.407], [3.707, 2.091, -10.185], [0.472, 2.09, -10.186], [8.384, 4.202, -8.671], [4.142, 8.33, -8.667], [0.032, 8.328, -8.672], [4.148, 4.206, -8.675], [6.264, 8.351, -7.349], [6.265, 4.185, -7.349], [2.087, -0.041, -7.244], [2.091, 4.228, -7.248], [6.264, 6.268, -5.927], [6.264, 2.093, -5.932], [2.087, 6.269, -5.858], [2.088, 2.095, -5.901], [8.351, 6.264, -4.326], [0.0, 2.088, -4.326], [4.176, 6.264, -4.326], [4.176, 2.088, -4.326], [0.0, 0.0, -2.748], [0.0, 4.176, -2.748], [4.176, 0.0, -2.748], [4.176, 4.176, -2.748], [6.264, 8.351, -1.374], [6.264, 4.176, -1.374], [2.088, 0.0, -1.374], [2.088, 4.176, -1.374], [6.264, 6.264, 0.0], [6.264, 2.088, 0.0], [2.088, 6.264, 0.0], [2.088, 2.088, 0.0], [8.351, 6.264, 1.579], [0.0, 2.088, 1.579], [4.176, 6.264, 1.579], [4.176, 2.088, 1.579], [0.0, 0.0, 3.158], [0.0, 4.176, 3.158], [4.176, 0.0, 3.158], [4.176, 4.176, 3.158], [6.264, 8.351, 4.531], [6.264, 4.176, 4.531], [2.088, 0.0, 4.531], [2.088, 4.176, 4.531], [6.262, 6.265, 5.95], [6.262, 2.089, 5.858], [2.087, 6.265, 5.95], [2.087, 2.089, 5.858], [4.174, 2.082, 7.413], [-0.002, 2.082, 7.413], [-0.002, 6.258, 7.584], [4.174, 6.258, 7.584], [4.175, 0.078, 9.085], [-0.001, 0.078, 9.085], [-0.0, 4.085, 9.086], [4.175, 4.085, 9.086], [6.262, 0.281, 10.486], [2.086, 0.281, 10.487], [6.262, 3.887, 10.489], [2.086, 3.887, 10.49], [4.173, 6.262, 12.239], [-0.004, 6.262, 12.239], [4.173, 0.695, 12.336], [-0.003, 0.696, 12.336], [4.174, 3.477, 12.338], [-0.002, 3.477, 12.338], [6.262, 2.085, 12.318], [2.086, 2.085, 12.319], [6.259, 7.637, 12.811], [2.083, 7.637, 12.812], [2.083, 4.883, 12.817], [6.259, 4.883, 12.816], [4.17, 2.087, 14.5], [8.346, 2.087, 14.5], [4.17, 7.654, 14.55], [8.346, 7.654, 14.55], [8.346, 4.868, 14.554], [4.17, 4.868, 14.554], [2.083, 0.695, 15.239], [6.259, 0.695, 15.237], [2.082, 3.477, 15.248], [6.258, 3.477, 15.246], [6.258, 6.262, 15.254], [2.082, 6.262, 15.256], [4.17, 3.471, 16.852], [8.346, 3.471, 16.852], [4.17, 6.265, 16.848], [8.347, 6.265, 16.848], [4.17, 0.704, 16.843], [8.347, 0.704, 16.842], [6.258, 4.861, 17.624], [2.082, 4.858, 17.63], [6.258, 7.67, 17.616], [2.082, 7.669, 17.623], [6.258, 2.082, 17.643], [2.082, 2.084, 17.649], [4.169, 4.881, 19.232], [8.348, 4.881, 19.232], [4.172, 7.66, 19.225], [8.344, 7.66, 19.225], [4.169, 2.076, 19.246], [8.348, 2.076, 19.246], [6.258, 6.271, 20.032], [2.082, 6.278, 20.032], [6.258, 0.686, 20.04], [2.082, 0.679, 20.042], [6.258, 3.481, 20.008], [2.082, 3.481, 20.026]]}, "structure_relaxed_in_r2scan": {"lattice_angstrom": [[8.351, 0.0, 0.0], [0.0, 8.351, 0.0], [-0.001, -2.783, 36.998]], "species": ["Os", "Os", "Os", "Os", "Os", "Os", "Os", "Os", "Os", "Os", "Os", "Os", "Os", "Os", "Os", "Os", "Os", "Os", "Ga", "Ga", "Ga", "Ga", "Ga", "Os", "Sb", "Sb", "Sb", "Sb", "Ga", "Ga", "Ga", "Ga", "As", "As", "As", "As", "Ga", "Ga", "Ga", "Ga", "Sb", "Sb", "Sb", "Sb", "Ga", "Ga", "Ga", "Ga", "As", "As", "As", "As", "Ga", "Ga", "Ga", "Ga", "Sb", "Sb", "Sb", "Sb", "Ga", "Ga", "Ga", "Ga", "As", "As", "As", "As", "Ga", "Ga", "Ga", "Ga", "Sb", "Sb", "Sb", "Sb", "Ga", "Ga", "Ga", "Ga", "As", "As", "As", "As", "Ga", "Ga", "Ga", "Ga", "Ga", "Ga", "Os", "Os", "Os", "Os", "Os", "Os", "Os", "Os", "Os", "Os", "Os", "Os", "Os", "Os", "Os", "Os", "Os", "Os", "Os", "Os", "Os", "Os", "Os", "Os", "Os", "Os", "Os", "Os", "Os", "Os", "Os", "Os", "Os", "Os", "Os", "Os", "Os", "Os", "Os", "Os", "Os", "Os"], "cartesian_positions_angstrom": [[8.359, 6.268, -15.356], [4.166, 6.268, -15.356], [4.163, 3.472, -15.316], [4.162, 0.702, -15.314], [0.01, 3.472, -15.316], [0.012, 0.702, -15.314], [6.262, 7.663, -14.69], [6.262, 4.862, -14.685], [6.263, 2.091, -14.625], [2.087, 4.887, -14.583], [2.087, 7.639, -14.592], [2.087, 2.09, -14.592], [8.308, 4.874, -13.052], [4.217, 4.874, -13.053], [4.215, 7.656, -13.058], [8.31, 7.656, -13.058], [0.009, 2.084, -12.901], [4.165, 2.085, -12.901], [6.263, 0.703, -12.333], [6.263, 3.47, -12.332], [2.087, 0.55, -12.293], [2.087, 3.623, -12.294], [6.262, 6.266, -12.31], [2.087, 6.265, -12.184], [0.13, 6.246, -10.422], [4.044, 6.246, -10.422], [3.668, 2.08, -10.218], [0.507, 2.08, -10.217], [8.385, 4.193, -8.692], [4.148, 8.314, -8.701], [0.027, 8.314, -8.701], [4.142, 4.193, -8.692], [6.263, 8.351, -7.346], [6.263, 4.165, -7.346], [2.087, -0.044, -7.263], [2.088, 4.204, -7.252], [6.264, 6.259, -5.938], [6.264, 2.084, -5.934], [2.088, 6.26, -5.872], [2.088, 2.079, -5.91], [8.351, 6.264, -4.326], [0.0, 2.088, -4.326], [4.176, 6.264, -4.326], [4.176, 2.088, -4.326], [0.0, 0.0, -2.748], [0.0, 4.176, -2.748], [4.176, 0.0, -2.748], [4.176, 4.176, -2.748], [6.264, 8.351, -1.374], [6.264, 4.176, -1.374], [2.088, 0.0, -1.374], [2.088, 4.176, -1.374], [6.264, 6.264, 0.0], [6.264, 2.088, 0.0], [2.088, 6.264, 0.0], [2.088, 2.088, 0.0], [8.351, 6.264, 1.579], [0.0, 2.088, 1.579], [4.176, 6.264, 1.579], [4.176, 2.088, 1.579], [0.0, 0.0, 3.158], [0.0, 4.176, 3.158], [4.176, 0.0, 3.158], [4.176, 4.176, 3.158], [6.264, 8.351, 4.531], [6.264, 4.176, 4.531], [2.088, 0.0, 4.531], [2.088, 4.176, 4.531], [6.264, 6.263, 5.942], [6.264, 2.088, 5.879], [2.088, 6.263, 5.942], [2.088, 2.088, 5.879], [4.175, 2.088, 7.443], [-0.0, 2.088, 7.443], [-0.0, 6.263, 7.562], [4.176, 6.263, 7.562], [4.174, 0.058, 9.084], [-0.001, 0.058, 9.084], [-0.001, 4.116, 9.085], [4.174, 4.116, 9.085], [6.262, 0.266, 10.501], [2.087, 0.269, 10.501], [6.262, 3.908, 10.502], [2.087, 3.912, 10.503], [4.175, 6.264, 12.266], [-0.004, 6.264, 12.266], [4.173, 0.715, 12.385], [-0.001, 0.715, 12.385], [4.174, 3.463, 12.385], [-0.002, 3.463, 12.385], [6.262, 2.087, 12.26], [2.086, 2.09, 12.26], [6.261, 7.656, 12.839], [2.086, 7.655, 12.837], [2.086, 4.875, 12.842], [6.261, 4.872, 12.839], [4.172, 2.088, 14.501], [8.35, 2.088, 14.501], [4.172, 7.651, 14.554], [8.35, 7.651, 14.554], [8.35, 4.878, 14.555], [4.172, 4.878, 14.555], [2.085, 0.687, 15.275], [6.261, 0.688, 15.269], [2.085, 3.491, 15.274], [6.261, 3.489, 15.27], [6.261, 6.264, 15.234], [2.086, 6.263, 15.241], [4.174, 3.475, 16.862], [8.348, 3.475, 16.862], [4.174, 6.267, 16.852], [8.349, 6.267, 16.852], [4.174, 0.702, 16.861], [8.349, 0.702, 16.861], [6.261, 4.864, 17.644], [2.085, 4.864, 17.647], [6.261, 7.669, 17.638], [2.085, 7.668, 17.645], [6.261, 2.087, 17.65], [2.085, 2.086, 17.656], [4.167, 4.872, 19.227], [8.356, 4.872, 19.227], [4.176, 7.659, 19.219], [8.346, 7.659, 19.219], [4.169, 2.088, 19.239], [8.354, 2.088, 19.239], [6.261, 6.271, 20.056], [2.085, 6.274, 20.06], [6.261, 0.69, 20.059], [2.085, 0.688, 20.064], [6.261, 3.483, 20.04], [2.085, 3.479, 20.055]]}}], "notes_on_the_results": {"notes": ["at electron barriers under 0.19 eV the Fermi level is inside r²SCAN's own conduction band, whose electrons may hold the barrier up", "the search could add or remove atoms at the chemical potentials given, as if from a reservoir, and the interface energy includes what that gained; had the two crystals been their only source, with pure elements left over or the alloy's proportions shifted, the same cells would give 1.83 J/m², or less if those elements reacted in turn", "along (001) this ordered alloy is a stack of pure planes, and the search tried only three of each face's four endings, so which parent compound's layer meets the contact, and a surplus of up to a plane, may come from that limit or from only a slight preference"]}, "run_times": ["structure search with the learned potential PET-MAD, 6 runs (132 to 232 atoms): 921 to 2,212 s each on 16 vCPUs (AMD EPYC).", "r²SCAN relaxation in our DFT code (132 atoms): 189 s on 16 vCPUs (AMD EPYC).", "r²SCAN single point in our DFT code (132 atoms): 961 s on 16 vCPUs (AMD EPYC)."]}